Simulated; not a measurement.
{"formula": "LiBa2ReN4", "space_group": "P2_1/m", "property": "Seebeck coefficient against doping and temperature", "of": {"carriers": "electrons"}, "method": {"name": "Boltzmann equation at a constant relaxation time, on HSE06's bands with spin–orbit coupling, as our own script fitted them to its levels and r²SCAN's", "program": "The DFT code and BoltzTraP2 26.3.1", "known_error": "In our only tests with gaps over 1 eV in r²SCAN, on three oxides and TiCoSb, whose gaps reach 2.2 eV, it fell short of all 14 measured coefficients, typically by a third."}, "notes": ["BoltzTraP2 interpolated the bands from 268 k-points that symmetry leaves distinct, and misses further points near the edges by about 1 meV.", "Each mass is that of one parabolic band with as many electrons and the same conductivity or Seebeck coefficient.", "The values without an axis are for grains of all orientations side by side. In so low a symmetry the axes are the conductivity's principal ones, which are found anew at each doping and temperature.", "While one sign of carrier conducts, the coefficient depends on how the relaxation time changes with energy, and not on its length. The second set of values has scattering in proportion to the density of states, which in doped crystals missed measurements by more, nearly always falling short, and sometimes had the wrong sign.", "The highest power factor is sought among the dopings of 10¹⁷ to 10²¹ per cm³ that give the coefficient the carriers' own sign, and leave the Fermi level within 0.5 eV of the gap.", "Doping only moves the Fermi level in the static crystal's bands, which is crude at 10²¹ per cm³. Phonon drag and polarons are left out, and whether the crystal can be so doped or so heated isn't calculated.", "The remaining notes are on the crystal's structure and ground state.", "The gap in r²SCAN is typically 20 to 30% too narrow, by our tests."], "values": {"net_doping_per_cm3": [1e+18, 1e+19, 1e+20, 1e+21], "seebeck_coefficient_microvolt_per_K": {"300 K": [-481, -286, -113, -23], "600 K": [-568, -371, -182, -45], "900 K": [-618, -420, -226, -67]}, "seebeck_coefficient_with_scattering_by_density_of_states_microvolt_per_K": {"300 K": [-434, -242, -83, -9], "600 K": [-523, -326, -143, -18], "900 K": [-571, -374, -183, -28]}, "seebeck_coefficient_by_axis_microvolt_per_K": {"best conducting": {"300 K": [-481, -286, -113, -27], "600 K": [-569, -371, -183, -52], "900 K": [-620, -422, -229, -73]}, "second": {"300 K": [-479, -284, -111, -22], "600 K": [-565, -368, -179, -42], "900 K": [-613, -415, -222, -59]}, "third": {"300 K": [-491, -296, -121, -3], "600 K": [-579, -381, -191, -18], "900 K": [-622, -424, -228, -49]}}, "conductivity_over_relaxation_time_1e18_per_ohm_m_s": {"300 K": [0.041, 0.41, 4.0, 33], "600 K": [0.039, 0.39, 3.9, 32], "900 K": [0.038, 0.38, 3.7, 30]}, "conductivity_over_relaxation_time_by_axis_1e18_per_ohm_m_s": {"best conducting": {"300 K": [0.067, 0.67, 6.6, 57], "600 K": [0.065, 0.65, 6.4, 56], "900 K": [0.063, 0.63, 6.2, 53]}, "second": {"300 K": [0.045, 0.45, 4.4, 33], "600 K": [0.043, 0.43, 4.2, 32], "900 K": [0.041, 0.4, 3.9, 30]}, "third": {"300 K": [0.0094, 0.094, 1.0, 8.9], "600 K": [0.0099, 0.1, 1.0, 8.0], "900 K": [0.0099, 0.099, 0.99, 7.4]}}, "fermi_level_above_the_conduction_band_bottom_eV": {"300 K": [-0.08, -0.02, 0.08, 0.38], "600 K": [-0.21, -0.09, 0.05, 0.37], "900 K": [-0.37, -0.19, 0.01, 0.36]}, "conductivity_mass_in_electron_masses": {"300 K": [0.69, 0.69, 0.71, 0.85], "600 K": [0.71, 0.71, 0.73, 0.88], "900 K": [0.74, 0.75, 0.76, 0.93]}, "seebeck_mass_in_electron_masses": {"300 K": [0.91, 0.91, 0.9, 0.77], "600 K": [0.89, 0.89, 0.88, 0.76], "900 K": [0.87, 0.87, 0.86, 0.76]}, "highest_power_factor_over_relaxation_time_1e10_W_per_m_K2_s": {"300 K": 5.2, "600 K": 13, "900 K": 22}, "doping_at_that_power_factor_per_cm3": {"300 K": 7e+19, "600 K": 2e+20, "900 K": 3e+20}, "seebeck_coefficient_at_that_power_factor_microvolt_per_K": {"300 K": -140, "600 K": -143, "900 K": -155}, "gap_of_these_bands_eV": 2.83}, "structure": {"cell": {"a": 6.54, "b": 6.002, "c": 7.485, "beta": 109.71}, "sites": [["Li", "2e", 0.15, 0.25, 0.3644], ["Ba", "2e", 0.6912, 0.25, 0.4217], ["Ba", "2e", 0.7647, 0.25, 0.946], ["Re", "2e", 0.2073, 0.25, 0.7861], ["N", "2e", 0.3727, 0.25, 0.0337], ["N", "2e", 0.3793, 0.25, 0.6343], ["N", "4f", 0.032, 0.0077, 0.7347]], "relaxed_in": "r²SCAN", "starting_structure": "a calculated one from the Materials Project"}, "ground_state": {"method": "r²SCAN", "program": "dft", "energy_above_hull_meV_per_atom": 0, "magnetic_order": "none"}, "notes_on_the_results": {"notes": ["The bands are r²SCAN's, corrected by a fit to HSE06's own levels at 38 k-points. Near the edges the fit misses a point that is left out of it by about 2 meV, on average.", "The bands have a gap of 2.83 eV, against a gap of 2.19 eV in r²SCAN with spin–orbit coupling.", "Within 0.3 eV of their bottom, the conduction bands have minima at Γ (one valley)."]}, "run_times": {"this_property": ["r²SCAN+SOC single point with band energies, 7 runs (16 atoms, 36 k-points): from 11 s (bands at 8 k-points) to 35 s (bands at 74 k-points) on 16 vCPUs (AMD EPYC), summing to 2.6 min.", "Gaussian-process model of a hybrid's correction to the bands, 3 runs: 2 s each on 4 vCPUs (AMD EPYC), summing to 6 s.", "HSE06+SOC single point with band energies, 2 runs (16 atoms, 18 k-points, light settings): 91 s (bands at 12 k-points) and 2.5 min (bands at 18 k-points) on 16 vCPUs (AMD EPYC).", "BoltzTraP2, band interpolation and Boltzmann transport (16 atoms, 11 bands, 268 irreducible k-points): 6 s on 4 vCPUs (AMD EPYC).", "BoltzTraP2, band interpolation and search for valleys (16 atoms, 11 bands, 268 irreducible k-points): 3 s on 4 vCPUs (AMD EPYC).", "Together these used 1.8 vCPU-hours."]}}